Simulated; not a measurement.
{"formula": "Li3LaSe3", "space_group": "R-3", "property": "elastic stiffness", "method": {"name": "r²SCAN, from the stresses under strains of about 1% with the atoms relaxed, at 0 K", "program": "dft", "known_error": "In our tests of r²SCAN on semiconductors and insulators without moments, the bulk modulus was typically 6% from the measured one (167 crystals), and the shear modulus 4%, mostly too high (57)."}, "notes": ["The constants are the independent ones, in Voigt's notation, with x along a and y in the plane of a and b.", "The first three moduli are a polycrystal's, as Hill's means of Reuss's and Voigt's bounds, and they give the sound speeds and the Debye temperature. The hydrostatic bulk modulus is a single crystal's, in the limit of zero pressure. The minimum conductivity is Cahill's estimate of what vibrations alone would carry in the same solid fully disordered, at high temperature, and isn't the crystal's.", "An elastically stable crystal can still have unstable vibrations.", "The remaining notes are on the crystal's structure and ground state.", "The gap in r²SCAN is typically 20 to 30% too narrow, by our tests."], "values": {"bulk_modulus_GPa": 37.0, "shear_modulus_GPa": 22.9, "young_modulus_GPa": 56.9, "poisson_ratio": 0.24, "elastically_stable": true, "elastic_constants_GPa": {"C11": 61.7, "C12": 20.9, "C13": 24.1, "C33": 72.6, "C44": 27.1, "C14": 0.8, "C15": -4.0}, "density_g_per_cm3": 3.9, "hydrostatic_bulk_modulus_GPa": 36.8, "bulk_modulus_bounds_GPa": [36.8, 37.1], "shear_modulus_bounds_GPa": [22.4, 23.4], "universal_anisotropy_index": 0.23, "bulk_over_shear_modulus": 1.61, "young_moduli_along_x_y_z_GPa": [49.6, 49.6, 58.5], "linear_compressibilities_along_x_y_z_per_TPa": [10.0, 10.0, 7.11], "longitudinal_sound_speed_km_per_s": 4.16, "transverse_sound_speed_km_per_s": 2.42, "mean_sound_speed_km_per_s": 2.69, "debye_temperature_K": 277, "minimum_lattice_thermal_conductivity_W_per_m_K": 0.6}, "structure": {"cell": {"a": 7.471, "c": 20.974}, "sites": [["Li", "18f", 0.0087, 0.3111, 0.1234], ["La", "6c", 0, 0, 0.3337], ["Se", "18f", 0.0034, 0.3592, 0.9139]], "relaxed_in": "r²SCAN", "starting_structure": "a calculated one from the Alexandria database"}, "ground_state": {"method": "r²SCAN", "program": "dft", "energy_above_hull_meV_per_atom": 26, "magnetic_order": "none"}, "run_times": {"this_property": ["r²SCAN relaxation in a fixed cell for the elastic constants, 5 runs (14 atoms, 4×4×4 k-mesh): from 11 s (3 steps) to 26 s (4 steps) on 16 vCPUs (Intel Xeon), summing to 96 s."]}}